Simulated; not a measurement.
{"formula": "Ti6FePd", "space_group": "C2/m", "property": "Mössbauer parameters", "of": {"nucleus": "57Fe"}, "method": {"name": "r²SCAN", "program": "dft", "known_error": "In our tests its isomer shifts missed 37 measured ones by 0.07 mm/s on average, and its splittings were typically a quarter off, but far more in FeSi, FeP and FeSe and where d orbitals are nearly degenerate."}, "notes": ["The parameters are for atoms at rest. Velocities are for the γ ray of 14.41 keV. The splitting has the sign of eQVzz, for the excited level's tabulated quadrupole moment Q of +160 mb (Stone, IAEA, INDC(NDS)-0833, 2021).", "The isomer shift is against α-iron, at room temperature, from the density at the nucleus by a straight line that is fitted to the measured shifts of 37 sites.", "Where the asymmetry is near 1, the signs and Vzz's axis say little.", "The remaining notes are on the crystal's structure and ground state.", "r²SCAN puts the magnetic metals Cr, Fe and Co too low in energy beside many of their compounds, so one that has been made can seem unstable, most of all where that element is among its competing phases."], "structure": {"cell": {"a": 5.526, "b": 8.701, "c": 5.255, "beta": 99.78}, "sites": [["Ti", "4i", 0.2456, 0, 0.4127], ["Ti", "8j", 0.1315, 0.2123, 0.756], ["Fe", "2a", 0, 0, 0], ["Pd", "2b", 0, 0.5, 0]], "relaxed_in": "r²SCAN", "starting_structure": "a calculated one from the Alexandria database"}, "values": {"sites": {"Fe": {"isomer_shift_mm_per_s": -0.46, "quadrupole_splitting_mm_per_s": 0.13, "Vzz_1e21_V_per_m2": 0.71, "asymmetry": 0.82, "Vzz_axis": "along b"}}}, "ground_state": {"method": "r²SCAN", "program": "dft", "energy_above_hull_meV_per_atom": 107, "magnetic_order": "none"}, "notes_on_the_results": {"notes": ["By Löwdin's projections, Fe's d orbitals hold 7.02 electrons, and dxy + dx²−y² − (dxz + dyz)/2 − dz² is −0.01, with z along the axis of Vzz. These counts move charge from anions to cations, so they compare only between sites with like neighbours, and to about 0.03 electron. A positive imbalance makes Vzz more positive, but uneven p orbitals, which aren't counted, often outweigh it."]}, "run_times": {"this_property": ["r²SCAN single point with electric field gradients, 2 runs (8 atoms): 59 s (1,536 k-points) and 94 s (3,456 k-points) on 16 vCPUs (Intel Xeon).", "r²SCAN single point (8 atoms, 672 k-points): 27 s on 16 vCPUs (Intel Xeon).", "Together these used 48 vCPU-minutes."]}}